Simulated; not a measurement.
{"formula": "Zr2CuAl", "space_group": "Amm2", "property": "orbital make-up of the electronic states", "method": {"name": "r²SCAN, with Löwdin's projections of the states", "program": "our DFT code", "known_error": "In our tests on 61 crystals, our DFT code and VASP agreed within 0.05 eV on a centre and 1 point on a share nine times in ten, but another choice of orbitals often changes a share by 10 to 60% of itself, and typically moves a centre by 0.1 eV, or by 0.3 for an early metal's d and 0.7 for a metal's p."}, "notes": ["Our DFT code projects the states on free atoms' orbitals, made orthogonal by Löwdin's method, and our own script averages over energy, so counts and shares are approximate.", "A shell's centre is the mean energy of the middle 80% of its filled states, over all its element's atoms, and its marks are the means around their 10% and 90% points. Its count includes its share of the bonds, so a formally empty shell has one too.", "Energies are from the Fermi level, and states are counted down to −12 eV, or −17 for Zr 4d and Al 3p. A shell may have gaps between its marks, so its centre is a mean and needn't be a level. Weight in a distant band can pull a mark far out, and the centre too.", "Densities of states are of both spins, and are converged to about 5%, except beside narrow peaks and in dips. Those at the Fermi level are averaged over about 0.1 eV, so beside a steep edge they take in its tail.", "The rest of the states lies in shells that aren't named, such as most elements' outer s, or in no orbital, as between the atoms. Most metals' empty p shells aren't projected on, so their neighbours' counts and shares take in part of that weight."], "caution": "The crystal's structure or ground state is in some doubt; see the notes after the results.", "structure": {"cell": {"a": 4.134, "b": 3.378, "c": 10.707}, "sites": [["Zr", "2a", 0, 0, 0], ["Zr", "2b", 0.5, 0, 0.3207], ["Cu", "2a", 0, 0, 0.7298], ["Al", "2b", 0.5, 0, 0.5947]], "relaxed_in": "r²SCAN", "starting_structure": "a calculated one from the Alexandria database"}, "values": {"filled_shells": {"Zr 4d": {"electrons_per_atom": 3.1, "centre_eV": -1.51, "lower_mark_eV": -4.2, "upper_mark_eV": -0.2}, "Cu 3d": {"electrons_per_atom": 9.6, "centre_eV": -3.36, "lower_mark_eV": -3.8, "upper_mark_eV": -2.6}, "Al 3p": {"electrons_per_atom": 2.5, "centre_eV": -2.26, "lower_mark_eV": -5.0, "upper_mark_eV": -0.4}}, "states_at_the_fermi_level_per_eV_per_atom": 1.05, "mean_states_per_eV_per_atom_in_ranges_from_the_fermi_level": {"−1.5 to 0 eV": 0.93, "−0.3 to 0 eV": 1.23, "0 to 0.3 eV": 0.98, "0 to 1.5 eV": 0.63}, "shares_at_the_fermi_level_percent": {"Zr 4d": 72, "Al 3p": 10, "Cu 3d": 5, "the rest": 14}, "states_at_the_fermi_level_per_eV_per_atom_of_its_element": {"Zr 4d": 1.5, "Cu 3d": 0.19, "Al 3p": 0.43}}, "ground_state": {"method": "r²SCAN", "program": "our DFT code", "energy_above_hull_meV_per_atom": 83, "magnetic_order": "none"}, "notes_on_the_results": {"notes": ["Within 1.5 eV of the Fermi level the density of states, per eV and atom and averaged over about 0.1 eV, is highest (1.29) at −0.15 eV. It stays above half of that from −1.78 to +0.78 eV, which reaches beyond those 1.5 eV. Within 1.5 eV of the Fermi level it is lowest (0.34) at +1.35 eV.", "The remaining notes are on the crystal's structure and ground state.", "Another structure of this formula, one from Alexandria in space group P4/mmm, lies 19 meV per atom below the crystal."]}, "run_times": {"this_property": ["Our DFT code, r²SCAN single point with density of states (4 atoms, 1,089 k-points, 6,400-point k-mesh for the density of states): 35 s on 16 vCPUs (Intel Xeon)."]}}